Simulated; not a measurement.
{"formula": "NiTi(PO4)2", "space_group": "P2_1/m", "property": "relaxed structure and formation energy", "method": {"name": "r²SCAN+U (U = 2.4 eV on Ni and 1.4 eV on Ti)", "program": "dft", "known_error": "On oxides and halides with a U in our tests, it missed measured formation enthalpies by 0.03 eV per atom and volumes by 1% on average. Its competing phases and elements may have used any of our builds. Put on one zero, their energies agreed within 0.13 meV per atom in nine of ten, but about one magnetic run in fifty ended in another state."}, "notes": ["A learned potential took the relaxation's first steps, and DFT finished it. No distortion of lower symmetry was looked for, except any that an order of spins or orbitals brings, so the crystal may be unstable against one.", "The hull is built from a list of measured and predicted phases of these elements, in the same method. Most of those were relaxed by a learned potential and then loosely by DFT, which in a few left the potential's cell as it was.", "The energies of the metals with a U, and of O₂, F₂ and Cl₂, each have a shift that is fitted to measured formation enthalpies.", "A label such as P1 counts that element's sites, in the structure's order.", "The formation energy is relative to Ni's fitted energy, Ti's fitted energy, black P (measured enthalpies usually start from red P or else from white P, which lies higher) and O₂'s fitted energy.", "The relaxed crystal is itself among the listed phases, one from the Materials Project.", "Its gap is called direct or indirect in the zone of the magnetic cell, which is twice as large as the crystal's primitive cell and folds its bands.", "In our tests on oxides of divalent Mn or Ni, the gap in r²SCAN with a U was mostly too narrow, by up to 1.8 eV.", "r²SCAN+U can choose the wrong magnetic order, or give one to a crystal that really has none."], "values": {"formation_energy_eV_per_atom": -2.505, "energy_above_hull_meV_per_atom": 32, "band_gap_eV": 3.11, "gap_is_direct": true, "least_direct_gap_eV": 3.11, "density_g_per_cm3": 3.59, "volume_Å3_per_atom": 11.42, "magnetic_order": "antiferromagnetic", "kind_of_order_is_decided_in_this_method": true, "net_moment_μB_per_formula_unit": 0.0, "dimensions_of_bonding": 3, "is_polar": false, "nearest_neighbours_Å": {"P–O": 1.49, "Ti–O": 1.88, "Ni–O": 1.95}, "neighbours": {"Ni": "6 O at 1.95 to 2.22 Å [NiO₆ octahedron, uneven bonds, angles 66 to 110°]", "Ti": "6 O at 1.88 to 2.04 Å", "P1 and P2": "4 O at 1.49 to 1.57 Å", "O1 and O3": "1 P at 1.53 to 1.54 Å and 1 Ti at 1.88 to 1.91 Å (P–O–Ti 137 to 148°)", "O2 and O4": "1 P at 1.49 Å and 1 Ni at 1.95 to 1.97 Å (P–O–Ni 128 to 141°)", "O5 and O6": "1 P at 1.57 Å, 1 Ti at 1.99 to 2.04 Å and 1 Ni at 2.11 to 2.22 Å"}, "shortest_distances_of_other_pairs_Å": {"Ni–Ti": 3.78}, "lowest_mixture_of_other_formulas": [{"formula": "TiP2O7", "space_group": "P2_1/c", "share_of_atoms": 0.417, "formation_energy_eV_per_atom": -2.761, "structure_is_by_analogy": true}, {"formula": "NiTi2O2(PO4)2", "space_group": "P2_1/c", "share_of_atoms": 0.312, "formation_energy_eV_per_atom": -2.706, "structure_is_from": "the Materials Project"}, {"formula": "Ni3(PO4)2", "space_group": "P2_1/c", "share_of_atoms": 0.271, "formation_energy_eV_per_atom": -1.996, "structure_is_from": "the Materials Project"}], "energy_above_that_mixture_meV_per_atom": 32}, "structure": {"cell": {"a": 4.815, "b": 5.795, "c": 9.826, "beta": 91.04}, "sites": [["Ni", "2e", 0.0485, 0.25, 0.2726], ["Ti", "2e", 0.4592, 0.25, 0.7728], ["P", "2e", 0.5763, 0.25, 0.0951], ["P", "2e", 0.8798, 0.25, 0.5924], ["O", "2e", 0.1887, 0.25, 0.6323], ["O", "2e", 0.2674, 0.25, 0.1073], ["O", "2e", 0.6539, 0.25, 0.9435], ["O", "2e", 0.8362, 0.25, 0.4423], ["O", "4f", 0.2709, 0.5482, 0.3319], ["O", "4f", 0.2784, 0.5412, 0.8313]], "relaxed_in": "r²SCAN+U (U = 2.4 eV on Ni and 1.4 eV on Ti)", "before_relaxation": {"source": "a calculated one from the Materials Project", "space_group": "P2_1/m", "cell": {"a": 4.888, "b": 5.91, "c": 9.95, "beta": 91.17}, "sites": [["Ni", "2e", 0.037, 0.25, 0.2727], ["Ti", "2e", 0.4713, 0.25, 0.7744], ["P", "2e", 0.5607, 0.25, 0.0984], ["P", "2e", 0.8924, 0.25, 0.5968], ["O", "2e", 0.2001, 0.25, 0.6363], ["O", "2e", 0.2539, 0.25, 0.1078], ["O", "2e", 0.6438, 0.25, 0.9479], ["O", "2e", 0.8473, 0.25, 0.4476], ["O", "4f", 0.2568, 0.5507, 0.3277], ["O", "4f", 0.2945, 0.5438, 0.828]]}}, "notes_on_the_results": {"notes": ["Through its 6 O, Ni shares an edge with 1 P, and corners with 4 Ti and 4 P. Through its 6 O, Ti shares an edge with 1 P, and corners with 4 Ni and 4 P. Through its 4 O, P1 shares an edge with 1 Ni, and corners with 1 Ni and 3 Ti. Through its 4 O, P2 shares an edge with 1 Ti, and corners with 3 Ni and 1 Ti.", "Another structure of this formula, one from the Materials Project in space group R3, lies 8 meV per atom below the crystal. That structure has a formation energy of −2.514 eV per atom and 11.9 Å³ per atom, and is listed with 36 atoms in its primitive cell. On its own mesh of k-points, that structure's gap is 2.7 eV in r²SCAN+U (a full calculation may find another magnetic order, and a gap that differs by about 1 eV).", "Occupations of the d shells' natural orbitals, out of 1 for each spin, with U = 2.4 eV on Ni and 1.4 eV on Ti: Ni, majority 1.00 × 4, 0.99 and minority 1.00 × 3, 0.13, 0.09; Ti, 0.27, 0.26, 0.18, 0.16, 0.15 in both spins."]}, "run_times": {"relaxation_and_ground_state": ["The learned potential PET-OMat, first guess at the structure, which DFT may not use (24 atoms): 16 s on 4 vCPUs (AMD EPYC).", "r²SCAN+U single point, 7 runs (24 atoms): from 10 s (36 k-points, light settings) to 28 s (36 k-points, spin-polarised, light settings) on 4 vCPUs (AMD EPYC), summing to 2.2 min.", "r²SCAN+U single point, 11 runs (spin-polarised): from 7 s (24 atoms, 40 k-points, light settings) to 48 s (48 atoms, 72 k-points) on 16 vCPUs (AMD EPYC), summing to 3.5 min.", "r²SCAN+U relaxation (24 atoms, 36 k-points, spin-polarised, 7 steps): 19 s on 16 vCPUs (AMD EPYC).", "r²SCAN+U single point with band energies, 2 runs (48 atoms, 72 k-points, spin-polarised): 83 s (bands at 44 k-points) and 1.9 min (bands at 89 k-points) on 16 vCPUs (AMD EPYC).", "Together these used 2.1 vCPU-hours."]}}